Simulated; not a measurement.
{"title": "an adsorbed WO₂ taking Cl from the terrace, and leaving as WO₂Cl, on W(110) with 4 Cl on the cell's terrace", "sort": "a metal adatom's uptake of a ligand, and its desorption", "process": "chemical etching, by neutral molecules or atoms in a vacuum, with no ions, light or solvent", "equation": "*WO₂ + *Cl → WO₂Cl(g)", "notation": "A star marks an atom or group that is bound to the metal, and (g) one molecule in the gas. The adatom is written with every ligand that touches it, whether or not that also touches the terrace.", "surface": "W(110), with one W adatom as *WO₂, and 4 further Cl on the terrace in each cell (3.5 per nm²). A learned potential relaxed 240 arrangements, and DFT 3 of the lowest that have just those ligands on the adatom, a further Cl near it and a whole terrace. The lowest that kept those ligands and the terrace in DFT is used, and another form may be lower.", "series": [{"series": "A metal's adatom takes a ligand from the terrace and desorbs (the element that it takes: Cl; the atoms of that element that it already has: 0; its other ligands, which are O atoms: 2; the atoms of that element on the cell's terrace: 4)", "what_changes": "the metal and its face", "here": "W on W(110)"}, {"series": "A metal's adatom takes a ligand from the terrace and desorbs (the metal and its face: W on W(110); the atoms of that element that it already has: 0; its other ligands, which are O atoms: 2; the atoms of that element on the cell's terrace: 4)", "what_changes": "the element that it takes", "here": "Cl"}, {"series": "A metal's adatom takes a ligand from the terrace and desorbs (the metal and its face: W on W(110); the element that it takes: Cl; its other ligands, which are O atoms: 2; the atoms of that element on the cell's terrace: 4)", "what_changes": "the atoms of that element that it already has", "here": 0}, {"series": "A metal's adatom takes a ligand from the terrace and desorbs (the metal and its face: W on W(110); the element that it takes: Cl; the atoms of that element that it already has: 0; the atoms of that element on the cell's terrace: 4)", "what_changes": "its other ligands, which are O atoms", "here": 2}, {"series": "A metal's adatom takes a ligand from the terrace and desorbs (the metal and its face: W on W(110); the element that it takes: Cl; the atoms of that element that it already has: 0; its other ligands, which are O atoms: 2)", "what_changes": "the atoms of that element on the cell's terrace", "here": 4}], "method": {"slab": "The slab was cut from the bulk crystal, with 4 atomic layers. The lowest 2 are held at the bulk's places. For this record DFT relaxed all but the 32 held atoms of the slab's 71 (W₆₅O₂Cl₄), in a periodic cell of 10.95 by 10.95 Å at 109° (1.13 nm²) that is 22.5 Å high.", "dft": "Plane-wave PAW DFT, with a cutoff of 540 eV (around which the plane waves fade out), a 3×3 mesh of k-points centred on Γ, Gaussian smearing of 0.2 eV and a dipole correction. Each gas is one molecule in a box, at the same cutoff. Structures were converged on r²SCAN+rVV10's own forces, to 0.03 eV/Å unless a doubt says otherwise, by our optimiser, in which a learned potential only chooses the next point. Each energy is then a single point with a search for lower electronic states, magnetic ones included. The values in rev-vdW-DF2 and RPBE are such single points on r²SCAN+rVV10's structures, and not those methods' own minima or saddles. RPBE has no dispersion term, so can put a state that dispersion binds, as it does a large adsorbed molecule, far too high.", "search": "Paths were searched with the potential PET-MAD (PET-MAD-S 1.6, learned from r²SCAN without spin), with D3(BJ) added. From 6 choices of reacting atoms it relaxed 435 poses with the bonds half made, tried to climb from 72 of them to saddles, and drove the bonds from 40 other starts, and found 46 paths, repeats included. The choices were of these sorts: with Cl pulled along the terrace; with Cl pulled off the terrace. 8 of the lowest paths were then tried in DFT. The record gives the lowest, preferring those without side reactions. Each saddle has a negative curvature in DFT, and was followed down on both sides. A lower path, or another reaction altogether, may exist. Beside those counts, a second search from 67 new starts, with another learned potential, offered DFT two further paths. A further search with the first potential set a terrace's Cl down all around the group, and pulled it in from 7 places where it came to rest. That gave no path, or none that looked clearly better, for DFT to follow. The path leaves out a move of over 1 Å on the terrace. So a learned potential tried 258 hops, turns and uptakes, in search of a whole route, with any minima that the terrace's symmetry or an exchange of like atoms relates taken as one. DFT sized 1 route, by a few steps of relaxation at new minima, and across the proposed modes of new saddles.", "zero_point_terms": "They are harmonic, from the vibrations of 9 atoms at and around the reacting bonds, with all the others held.", "warnings": "The optimiser's points go through the program's interface for dynamics, which can warn of a trajectory's energy whenever the search jumps to an unrelated structure. A real change of electronic state at a given structure shows against its single point, and is then listed as a doubt."}, "known_errors": ["This sort of step hasn't been checked against measurements. In a related check of 14 measured bonds of H, O, Cl and I atoms to metals, r²SCAN+rVV10 overbound by a mean 12% (28% in the four with a halogen), where RPBE erred by 5%.", "In 25 such steps whose site and path were searched again, from other seeds and harder, the barrier moved by a mean 0.09 eV (16%). It fell by 0.1 to 0.2 eV in four, and rose by 0.1 to 0.5 eV in six. ", "Energies are electronic ones, extrapolated to no smearing, with no zero-point, thermal or entropy terms and no spin–orbit coupling. They hold for this slab and coverage, and the slab's size wasn't varied for this case.", "The adatom stands for one that a step edge, an ion or earlier etching has supplied, and the cost of making it isn't included. Real metals often etch through a thicker reacted layer, or as dimers and trimers, which weren't calculated."], "doubts": ["The leaving molecule has an open shell, for which semilocal DFT without spin–orbit coupling is less sure. That bears only on the energies to the gas."], "reacting_bonds": {"mechanism_searched": "The adatom binds one more Cl, which may also stay bound to the terrace. The path ends at the adsorbed WO₂Cl, if that has a minimum, and the desorption is then given only as an energy.", "bonds_to_form": ["W65–Cl68"], "bonds_free_to_break_or_stay": ["W58–Cl68", "W62–Cl68", "W57–Cl68"]}, "outcome": "Two saddles were found on the path. The step's largest rise is from the surface before the step to the products apart. The barrier counts from before a move of 2.3 Å to the path's start, whose own saddle wasn't located. At the path's end the new ligand is clear of the terrace.", "values": [{"quantity": "barrier", "definition": "The energy of saddle 1 less that of the surface before the step. It's the path's largest rise from a minimum to a later saddle. The path itself starts 0.77 eV above the latter, and no saddle between those two was converged.", "eV": {"r²SCAN+rVV10": 0.96, "rev-vdW-DF2": 0.89, "RPBE": 0.97}, "agreement": "The slab's 2 methods with dispersion span 0.07 eV, or 7% of r²SCAN+rVV10's value.", "zero_point_term_to_add_eV": {"r²SCAN+rVV10": -0.02}}, {"quantity": "reverse barrier", "definition": "The energy of saddle 1 less that of the path's end. It's the largest such rise on the way back from the path's end, from a minimum that has the new bond, and before any clearly lower one that lacks it.", "eV": {"r²SCAN+rVV10": 0.47, "rev-vdW-DF2": 0.41, "RPBE": 0.67}, "agreement": "The slab's 2 methods with dispersion span 0.06 eV, or 13% of r²SCAN+rVV10's value.", "zero_point_term_to_add_eV": {"r²SCAN+rVV10": -0.01}}, {"quantity": "largest rise", "definition": "Each method's own largest rise from one state to a later one, between the reactants and the products, among the states that it calculated. In r²SCAN+rVV10 it's from the surface before the step to the products apart.", "eV": {"r²SCAN+rVV10": 6.2, "rev-vdW-DF2": 5.77, "RPBE": 4.08}, "agreement": "The slab's 2 methods with dispersion span 0.43 eV, or 7% of r²SCAN+rVV10's value.", "zero_point_term_to_add_eV": {"r²SCAN+rVV10": -0.04}}, {"quantity": "reaction energy", "definition": "The energy of the products apart less that of the surface before the step. It's negative where the step releases energy. The surface after is the lowest of 3 relaxed forms.", "eV": {"r²SCAN+rVV10": 6.2, "rev-vdW-DF2": 5.77, "RPBE": 4.08}, "agreement": "The slab's 2 methods with dispersion agree on the sign, and span 0.43 eV, or 7% of r²SCAN+rVV10's value. RPBE, without dispersion, has the same sign as r²SCAN+rVV10.", "zero_point_term_to_add_eV": {"r²SCAN+rVV10": -0.04}}, {"quantity": "reaction energy before anything leaves", "definition": "The energy of the path's end less that of the surface before the step. The path's end may not be the adsorbed product's lowest form.", "eV": {"r²SCAN+rVV10": 0.48, "rev-vdW-DF2": 0.48, "RPBE": 0.3}, "agreement": "The slab's 2 methods with dispersion agree on the sign, and span 0.00 eV, or 0% of r²SCAN+rVV10's value. RPBE, without dispersion, has the same sign as r²SCAN+rVV10.", "zero_point_term_to_add_eV": {"r²SCAN+rVV10": -0.01}}, {"quantity": "desorption energy of what leaves", "definition": "The energy of the products apart less that of the path's end. It includes the surface's relaxation afterwards, and no barrier to it was searched for. The path's end may not be the adsorbed product's lowest form.", "eV": {"r²SCAN+rVV10": 5.72, "rev-vdW-DF2": 5.29, "RPBE": 3.78}, "agreement": "The slab's 2 methods with dispersion agree on the sign, and span 0.43 eV, or 8% of r²SCAN+rVV10's value. RPBE, without dispersion, has the same sign as r²SCAN+rVV10.", "zero_point_term_to_add_eV": {"r²SCAN+rVV10": -0.03}}, {"quantity": "reaction energy to the lowest adsorbed product found", "definition": "The energy of the lowest adsorbed product found, less that of the surface before the step. It came from a later check, which compared the minima that DFT had already met with any new ones that a learned potential proposed and DFT relaxed. No path to it is given. In it the adatom is on 3 terrace atoms, and has O at 1.80 Å (on 1 terrace atom), O at 1.84 Å (on 1 terrace atom) and Cl at 2.27 Å (clear of the terrace).", "eV": {"r²SCAN+rVV10": 0.42, "rev-vdW-DF2": 0.39, "RPBE": 0.06}, "agreement": "The slab's 2 methods with dispersion agree on the sign, and span 0.03 eV, or 7% of r²SCAN+rVV10's value. RPBE, without dispersion, has the same sign as r²SCAN+rVV10."}, {"quantity": "desorption energy from the lowest adsorbed product found", "definition": "The energy of the products apart less that of this adsorbed product. No barrier to it was searched for.", "eV": {"r²SCAN+rVV10": 5.78, "rev-vdW-DF2": 5.38, "RPBE": 4.02}, "agreement": "The slab's 2 methods with dispersion agree on the sign, and span 0.40 eV, or 7% of r²SCAN+rVV10's value. RPBE, without dispersion, has the same sign as r²SCAN+rVV10."}], "rate_constants": {"about": "log₁₀ of rates in s⁻¹ over one saddle at one site, by harmonic transition-state theory. Each takes its method's energies, and r²SCAN+rVV10's quantum vibrations of the atoms that the zero-point terms cover, with those under 50 cm⁻¹ raised to that. The spread is that of the methods with dispersion. It isn't the whole error, since tunnelling, other paths, anharmonic motion and the other atoms' entropy are left out. None is given where a barrier is too low for the theory, or from a molecule that the method binds by under 3kT. They haven't been checked against measurements, and aren't rates of growth or etching.", "tables": [{"of": "From the surface before the step over saddle 1. The products lie above this saddle, so the whole step can be far slower.", "rates": [{"celsius": 25, "log10_per_second": {"r²SCAN+rVV10": -3.2, "rev-vdW-DF2": -2.1, "RPBE": -3.4}, "spread_in_decades": 1.1}, {"celsius": 250, "log10_per_second": {"r²SCAN+rVV10": 3.7, "rev-vdW-DF2": 4.4, "RPBE": 3.6}, "spread_in_decades": 0.7}, {"celsius": 600, "log10_per_second": {"r²SCAN+rVV10": 7.4, "rev-vdW-DF2": 7.8, "RPBE": 7.4}, "spread_in_decades": 0.4}]}, {"of": "Backwards from the path's end over saddle 1.", "rates": [{"celsius": 25, "log10_per_second": {"r²SCAN+rVV10": 4.3, "rev-vdW-DF2": 5.3, "RPBE": 1.0}, "spread_in_decades": 1.0}, {"celsius": 250, "log10_per_second": {"r²SCAN+rVV10": 7.7, "rev-vdW-DF2": 8.3, "RPBE": 5.9}, "spread_in_decades": 0.6}, {"celsius": 600, "log10_per_second": {"r²SCAN+rVV10": 9.5, "rev-vdW-DF2": 9.9, "RPBE": 8.4}, "spread_in_decades": 0.4}]}]}, "notes": ["In the surface after the step the other adsorbed Cl atoms are in the lowest arrangement that was relaxed for this record, so the energies to the gas include their rearranging."], "states": {"about": "All of these are r²SCAN+rVV10's, unless a key names another method. An atom's number is its place in the cell, and a bonded neighbour is any atom within about 1.3 times the sum of the covalent radii, which at a saddle can be a mere contact. Energies count from the surface before the step, with any arriving gas far away. An imaginary wavenumber is from DFT's curvature along a direction that the optimiser's model gave, so its size is a lower limit. Atoms' moments are Hirshfeld's. Where a molecule has no bound empty level, its LUMO is a state of its box. A d band's centre is taken from 10 eV below the Fermi level to 5 eV above. The dipole is the whole cell's, and is positive where its positive end is on top.", "in_order": [{"state": "the surface before the step", "is": "a minimum", "energy_eV": 0.0, "lengths_Å": {"W65–Cl68": 4.78, "W58–Cl68": 2.48, "W62–Cl68": 2.62, "W57–Cl68": 2.54}, "bonded_neighbours_Å": {"W57": "Cl68 2.54, 10 W at 2.67 to 3.16", "W58": "Cl68 2.48, 10 W at 2.61 to 3.21", "W62": "Cl71 2.60, Cl68 2.62, 10 W at 2.67 to 3.21", "W65": "O66 1.89, O67 1.93, W54 2.54, W49 2.56, W50 2.77, W53 2.78", "Cl68": "W58 2.48, W57 2.54, W62 2.62"}, "bader_charges_e": {"W57": 0.17, "W58": 0.14, "W62": 0.23, "W65": 0.92, "Cl68": -0.61}, "work_function_eV": 4.5, "d_band_centres_from_the_fermi_level_eV": {"W57": -0.44, "W58": -0.34, "W62": -0.46, "W65": -0.32}, "dipole_e_Å": 0.36}, {"state": "the path's start", "is": "a minimum", "energy_eV": 0.77, "lengths_Å": {"W65–Cl68": 3.75, "W58–Cl68": 3.54, "W62–Cl68": 4.65, "W57–Cl68": 2.5}, "other_bonds_since_the_reactants": "W49–O67, W52–O67 and W53–Cl68 formed"}, {"state": "saddle 1", "is": "a saddle", "energy_eV": 0.96, "lengths_Å": {"W65–Cl68": 3.04, "W58–Cl68": 3.53, "W62–Cl68": 4.94, "W57–Cl68": 2.95}, "angles_deg": {"W58–Cl68–W65": 84, "W62–Cl68–W65": 117, "W57–Cl68–W65": 116}, "imaginary_wavenumber_per_cm": 125, "bonded_neighbours_Å": {"W57": "10 W at 2.64 to 3.19, Cl68 2.95", "W58": "10 W at 2.64 to 3.18", "W62": "Cl71 2.59, 10 W at 2.65 to 3.21", "W65": "O66 1.82, O67 2.15, W49 2.53, W54 2.56, W50 2.83, W53 2.92", "Cl68": "W53 2.51, W57 2.95"}, "bader_charges_e": {"W57": 0.1, "W58": 0.0, "W62": 0.1, "W65": 0.91, "Cl68": -0.63}, "work_function_eV": 4.5, "dipole_e_Å": 0.36, "other_bonds_since_the_reactants": "W49–O67, W52–O67 and W53–Cl68 formed"}, {"state": "intermediate 1", "is": "a minimum", "energy_eV": 0.68, "lengths_Å": {"W65–Cl68": 2.45, "W58–Cl68": 3.83, "W62–Cl68": 5.51, "W57–Cl68": 3.76}, "other_bonds_since_the_reactants": "W49–O67, W52–O67 and W53–Cl68 formed"}, {"state": "saddle 2", "is": "a saddle", "energy_eV": 0.69, "lengths_Å": {"W65–Cl68": 2.4, "W58–Cl68": 3.96, "W62–Cl68": 5.65, "W57–Cl68": 3.98}, "angles_deg": {"W58–Cl68–W65": 84, "W62–Cl68–W65": 111, "W57–Cl68–W65": 105}, "imaginary_wavenumber_per_cm": 66, "bonded_neighbours_Å": {"W57": "10 W at 2.64 to 3.16", "W58": "10 W at 2.66 to 3.19", "W62": "Cl71 2.58, 10 W at 2.65 to 3.24", "W65": "O66 1.82, O67 2.27, Cl68 2.40, W49 2.55, W54 2.58, W50 2.82, W53 2.95", "Cl68": "W65 2.40, W53 2.92"}, "bader_charges_e": {"W57": 0.01, "W58": -0.01, "W62": 0.09, "W65": 1.07, "Cl68": -0.62}, "work_function_eV": 4.69, "dipole_e_Å": 0.24, "other_bonds_since_the_reactants": "W49–O67, W52–O67 and W53–Cl68 formed"}, {"state": "the path's end", "is": "a minimum", "energy_eV": 0.48, "lengths_Å": {"W65–Cl68": 2.3, "W58–Cl68": 4.96, "W62–Cl68": 6.76, "W57–Cl68": 5.26}, "bonded_neighbours_Å": {"W57": "10 W at 2.64 to 3.17", "W58": "10 W at 2.66 to 3.21", "W62": "Cl71 2.57, 10 W at 2.65 to 3.26", "W65": "O66 1.81, O67 2.19, Cl68 2.30, W49 2.59, W54 2.59, W50 2.84, W53 3.04", "Cl68": "W65 2.30"}, "bader_charges_e": {"W57": -0.01, "W58": -0.02, "W62": 0.09, "W65": 1.26, "Cl68": -0.58}, "work_function_eV": 5.04, "dipole_e_Å": 0.02, "other_bonds_since_the_reactants": "W49–O67 and W52–O67 formed"}, {"state": "the surface after the step", "is": "a minimum", "bonded_neighbours_Å": {"W57": "Cl71 2.58, 10 W at 2.64 to 3.19", "W58": "10 W at 2.66 to 3.20", "W62": "10 W at 2.66 to 3.17"}, "bader_charges_e": {"W57": 0.1, "W58": -0.05, "W62": -0.03}, "work_function_eV": 4.6, "dipole_e_Å": 0.3}, {"state": "the leaving gas", "is": "a molecule of WO₂Cl", "lengths_Å": {"W65–Cl68": 2.26}, "bonded_neighbours_Å": {"W65": "O66 1.70, O67 1.70, Cl68 2.26", "Cl68": "W65 2.26"}, "bader_charges_e": {"W65": 2.27, "Cl68": -0.54}, "moments_muB": {"molecule": 1.0, "W65": 0.99}, "homo_lumo_gap_eV": {"r²SCAN+rVV10": 2.53}}]}, "structures": {"about": "Positions in Å of the reacting groups and the atoms that hold them, with the vacuum along +z. The minima and saddles are r²SCAN+rVV10's. The slab is periodic in its plane, so two bonded atoms may be printed a cell apart.", "the path's start": "W49 3.57 5.17 12.58; W50 2.75 7.76 12.79; W52 4.59 2.66 12.72; W53 6.43 5.14 12.78; W54 5.49 7.71 12.67; W57 9.07 5.15 12.68; W58 8.21 7.75 12.60; W62 0.04 7.72 12.66; W65 4.38 6.40 14.58; O66 3.00 7.54 14.84; O67 4.86 4.41 14.09; Cl68 7.87 5.07 14.87", "saddle 1": "W49 3.56 5.18 12.58; W50 2.78 7.74 12.82; W52 4.59 2.65 12.70; W53 6.43 5.15 12.74; W54 5.50 7.74 12.63; W57 9.06 5.17 12.67; W58 8.22 7.75 12.60; W62 0.04 7.71 12.67; W65 4.53 6.38 14.58; O66 3.12 7.49 14.86; O67 4.85 4.34 14.02; Cl68 7.36 5.37 15.06", "saddle 2": "W49 3.56 5.18 12.58; W50 2.77 7.75 12.81; W52 4.58 2.64 12.71; W53 6.43 5.16 12.79; W54 5.48 7.73 12.63; W57 9.07 5.19 12.62; W58 8.21 7.73 12.62; W62 0.02 7.71 12.68; W65 4.48 6.42 14.61; O66 3.07 7.55 14.85; O67 4.85 4.27 13.96; Cl68 6.56 5.79 15.64", "the path's end": "W49 3.55 5.17 12.58; W50 2.76 7.75 12.80; W52 4.59 2.65 12.72; W53 6.40 5.14 12.71; W54 5.49 7.71 12.66; W57 9.05 5.17 12.62; W58 8.21 7.72 12.63; W62 0.01 7.70 12.67; W65 4.45 6.42 14.66; O66 3.03 7.54 14.81; O67 4.92 4.39 14.01; Cl68 5.69 6.06 16.56"}, "run_times": ["search for an adatom's site with the learned potential PET-MAD and D3(BJ), 2 runs (71 atoms): 285 to 338 s each on 16 vCPUs (AMD EPYC, Intel Xeon).", "r²SCAN+rVV10 relaxation, with the learned potential PET-MAD choosing the steps, 11 runs (67 to 71 atoms): 122 to 353 s each on 16 vCPUs (AMD EPYC, AMD EPYC 9755, Intel Xeon).", "r²SCAN+rVV10 single point, with a search for lower electronic states, 16 runs (67 to 71 atoms): 471 to 1,270 s each on 16 vCPUs (AMD EPYC, AMD EPYC 9755, Intel Xeon).", "r²SCAN+rVV10 relaxations of a molecule in the DFT code, from several shapes and spins (4 atoms): 371 s on 8 vCPUs (AMD EPYC).", "starts for a second search with the learned potential PET-MAD and D3(BJ), 2 runs (71 atoms): 201 to 313 s each on 8 vCPUs (AMD EPYC, Intel Xeon).", "searches for saddles and their ends with a learned potential, and not DFT, 7 runs (71 atoms): 64 to 93 s each on one shared H100.", "single points on a second search's paths with the learned potential PET-MAD and D3(BJ), 2 runs (71 atoms): 61 to 71 s each on 4 vCPUs (Intel Xeon).", "search for the step's paths with the learned potential PET-MAD and D3(BJ), 2 runs (71 atoms): 1,467 to 1,855 s each on 16 vCPUs (AMD EPYC, Intel Xeon).", "r²SCAN+rVV10 search for saddles and their ends in the DFT code, with the learned potential PET-MAD choosing the steps (71 atoms): 4,432 s on 16 vCPUs (AMD EPYC).", "relaxations with the learned potential PET-MAD and D3(BJ) (67 atoms): 184 s on 8 vCPUs (Intel Xeon).", "r²SCAN+rVV10 relaxation of a molecule in the DFT code, with the learned potential PET-MAD choosing the steps, 2 runs (4 atoms): 59 to 61 s each on 8 vCPUs (Intel Xeon).", "r²SCAN+rVV10 single point of a molecule in the DFT code, with a search for lower electronic states, 2 runs (4 atoms): 26 to 47 s each on 8 vCPUs (AMD EPYC, Intel Xeon).", "rev-vdW-DF2 single point of a molecule in the DFT code, with a search for lower electronic states (4 atoms): 41 s on 8 vCPUs (Intel Xeon).", "RPBE single point of a molecule in the DFT code, with a search for lower electronic states (4 atoms): 29 s on 8 vCPUs (AMD EPYC).", "rev-vdW-DF2 single point, with a search for lower electronic states, 2 runs (71 atoms): 467 to 523 s each on 16 vCPUs (AMD EPYC, AMD EPYC 9755).", "RPBE single point, with a search for lower electronic states, 2 runs (71 atoms): 269 to 509 s each on 16 vCPUs (AMD EPYC, AMD EPYC 9755).", "rev-vdW-DF2 single points on 4 structures in the DFT code, with a search for lower electronic states (71 atoms): 974 s on 16 vCPUs (AMD EPYC).", "RPBE single points on 4 structures in the DFT code, with a search for lower electronic states (71 atoms): 1,362 s on 16 vCPUs (AMD EPYC).", "r²SCAN+rVV10 force constants by finite differences in the DFT code, 5 runs (67 to 71 atoms): 697 to 4,332 s each on 16 vCPUs (AMD EPYC, Intel Xeon).", "r²SCAN+rVV10 force constants by finite differences in the DFT code (4 atoms): 239 s on 8 vCPUs (Intel Xeon).", "search for paths from an adatom's other sides with the learned potential PET-MAD and D3(BJ) (71 atoms): 766 s on 16 vCPUs (AMD EPYC).", "relaxations with a learned potential, and not DFT (71 atoms): 1 s on one shared H100.", "r²SCAN+rVV10 rough relaxation of a proposed saddle across its mode in the DFT code, with the learned potential PET-MAD choosing the steps, 3 runs (71 atoms): 147 to 159 s each on 16 vCPUs (AMD EPYC 9755).", "r²SCAN+rVV10 rough relaxation of a proposed minimum in the DFT code, with the learned potential PET-MAD choosing the steps, 2 runs (71 atoms): 133 to 229 s each on 16 vCPUs (AMD EPYC 9755)."]}